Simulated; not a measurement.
{"formula": "La3PO3", "space_group": "C2/m", "property": "effective masses", "method": {"name": "r²SCAN without spin–orbit coupling or phonons, as the bare bands' conductivity masses, averaged over each edge's carriers at 300 K", "program": "The DFT code and BoltzTraP2 26.3.1", "known_error": "In our tests against HSE06 with spin–orbit coupling, r²SCAN's mean masses were 8% off for the electrons of 12 semiconductors and 13% off for the holes of nine, which were mostly too light."}, "notes": ["A carrier's mass is the harmonic mean over directions.", "The distance to the next band is the least at one k-point, among the states within 0.1 eV of the edge.", "Coordinates of k are in the reciprocal axes of the conventional cell.", "The remaining notes are on the crystal's structure and ground state.", "The gap in r²SCAN is typically 20 to 30% too narrow, by our tests."], "values": {"electron_mass_mₑ": 1.1, "electron_masses_by_direction_mₑ": {"at 4° from the normal to the ab plane": 0.89, "along b": 0.98, "at 4° from a": 1.7}, "electron_density_of_states_mass_mₑ": 1.0, "effective_density_of_conduction_states_at_300_K_per_cm3": 2.6e+19, "conduction_bottom_at": "zone-boundary point k = (1, 0, 0)", "distance_to_the_next_conduction_band_eV": 0.04, "hole_mass_mₑ": 0.61, "hole_masses_by_direction_mₑ": {"along b": 0.21, "at 5° from c": 10, "at 5° from the normal to the bc plane": 17}, "hole_density_of_states_mass_mₑ": 2.1, "effective_density_of_valence_states_at_300_K_per_cm3": 7.8e+19, "valence_top_at": "Γ", "distance_to_the_next_valence_band_eV": 0.04}, "structure": {"cell": {"a": 13.786, "b": 3.959, "c": 12.097, "beta": 118.63}, "sites": [["La", "4i", 0.1164, 0, 0.4542], ["La", "4i", 0.1286, 0, 0.8807], ["La", "4i", 0.3435, 0, 0.7921], ["P", "4i", 0.3707, 0, 0.3172], ["O", "4i", 0.0634, 0, 0.2097], ["O", "4i", 0.3126, 0, 0.5864], ["O", "4i", 0.3391, 0, 0.9923]], "relaxed_in": "r²SCAN", "starting_structure": "a calculated one from the Open Quantum Materials Database"}, "ground_state": {"method": "r²SCAN", "program": "dft", "energy_above_hull_meV_per_atom": 50, "magnetic_order": "none"}, "run_times": {"this_property": ["r²SCAN single point with band energies, 6 runs (14 atoms, 36 k-points): from 9 s (bands at 64 k-points) to 22 s (bands at 320 k-points) on 16 vCPUs (AMD EPYC), summing to 99 s.", "BoltzTraP2, band interpolation and Boltzmann transport (14 atoms, 5 bands, 612 irreducible k-points): 31 s on 4 vCPUs (AMD EPYC).", "Together these used 28 vCPU-minutes."]}}